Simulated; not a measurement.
{"formula": "RbGeSbSe3", "space_group": "P2_1/m", "property": "Bader charges", "method": {"name": "r²SCAN+rVV10, with Bader's analysis of the density", "program": "our DFT code", "known_error": "In our tests on over 100 crystals, our DFT code's and VASP's mean charges of an element differed by 0.01 e in the median, and by about 0.3 e at most, in perchlorates, where our DFT code's match a calculation with all the electrons."}, "notes": ["A Bader charge is not an oxidation state: in a salt it's usually smaller, and in an alloy it also counts how the atoms share the space.", "Our own script averages the atoms' charges, and gives any maximum of the density on a bond between two like atoms of a non-metal or metalloid to those atoms.", "The values leave out spin–orbit coupling.", "The remaining notes are on the crystal's structure and ground state.", "Without spin–orbit coupling, a narrow gap in r²SCAN+rVV10 of a compound of Sb, Te, Hg or Tl can be too wide as well as too narrow."], "structure": {"cell": {"a": 8.696, "b": 3.992, "c": 11.225, "beta": 111.2}, "sites": [["Rb", "2e", 0.2368, 0.25, 0.2843], ["Ge", "2e", 0.1248, 0.25, 0.5544], ["Sb", "2e", 0.6307, 0.25, 0.1551], ["Se", "2e", 0.1132, 0.25, 0.7704], ["Se", "2e", 0.6204, 0.25, 0.9055], ["Se", "2e", 0.6684, 0.25, 0.4267]], "relaxed_in": "r²SCAN+rVV10", "starting_structure": "a calculated one from the Alexandria database"}, "values": {"mean_charges_e": {"Rb": 0.81, "Ge": 0.56, "Sb": 1.08, "Se": -0.82}, "mean_basin_volumes_Å3": {"Rb": 28.2, "Ge": 19.3, "Sb": 21.3, "Se": 35.5}}, "ground_state": {"method": "r²SCAN+rVV10", "program": "our DFT code", "energy_above_hull_meV_per_atom": 54, "magnetic_order": "none"}, "notes_on_the_results": {"notes": ["The basins leave out 4% of the cell, where the density is under 0.001 electrons per bohr³."]}, "run_times": {"this_property": ["Our DFT code, r²SCAN+rVV10 single point with Bader charges (12 atoms, 120 k-points): 16 s on 16 vCPUs (Intel Xeon)."]}}